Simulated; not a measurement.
{"formula": "BaCo4Sn6", "space_group": "I-42m", "property": "Bader charges", "method": {"name": "r²SCAN, with Bader's analysis of the density", "program": "our DFT code", "known_error": "In our tests on over 100 crystals, our DFT code's and VASP's mean charges of an element differed by 0.01 e in the median, and by about 0.3 e at most, in perchlorates, where our DFT code's match a calculation with all the electrons."}, "notes": ["Sites are numbered by element in the order of the structure's list, and are given only where an element's atoms differ by 0.05 e or more.", "A Bader charge is not an oxidation state: in a salt it's usually smaller, and in an alloy it also counts how the atoms share the space.", "Our own script averages the atoms' charges, and gives any maximum of the density on a bond between two like atoms of a non-metal or metalloid to those atoms.", "Electrons between the atoms, as in an electride, count as an atom's unless the density has a maximum there.", "The values leave out spin–orbit coupling.", "The remaining notes are on the crystal's structure and ground state.", "r²SCAN puts the magnetic metals Cr, Fe and Co too low in energy beside many of their compounds, so one that has been made can seem unstable, most of all where that element is among its competing phases. r²SCAN puts grey tin, the reference for Sn, about 0.1 eV per atom too far below white tin, the metal (against the real difference in Mehl et al., arXiv:2010.07168). So a metal's formation energy can be about 0.1 eV too high for each Sn atom, as our fit to measured intermetallics also finds, with a wide scatter. That changes its energy above the hull only where elemental Sn is a competing phase.", "r²SCAN can give a metal moments that are too large, or that the real one lacks, and can choose the wrong order."], "values": {"mean_charges_e": {"Ba": 1.09, "Co": -0.36, "Sn": 0.06}, "charges_of_unlike_sites_e": {"Sn1": -0.01, "Sn2": 0.09}, "mean_basin_volumes_Å3": {"Ba": 23.4, "Co": 14.3, "Sn": 23.1}}, "structure": {"cell": {"a": 6.846, "c": 9.353}, "sites": [["Ba", "2a", 0, 0, 0], ["Co", "8i", 0.1554, 0.1554, 0.4149], ["Sn", "4c", 0, 0.5, 0], ["Sn", "8i", 0.1885, 0.1885, 0.6986]], "relaxed_in": "r²SCAN", "starting_structure": "a calculated one from the Open Quantum Materials Database"}, "ground_state": {"method": "r²SCAN", "program": "our DFT code", "energy_above_hull_meV_per_atom": 142, "magnetic_order": "ferromagnetic"}, "run_times": {"this_property": ["Our DFT code, r²SCAN single point with Bader charges (11 atoms, 8×8×8 k-mesh, spin-polarised): 58 s on 16 vCPUs (Intel Xeon)."]}}